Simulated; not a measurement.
{"formula": "SrPtAu11", "space_group": "C2/m", "property": "optical response and colour of a metal", "method": {"name": "r²SCAN", "program": "dft", "known_error": "In our tests on 21 metals, its reflectance near 633 nm missed the measured one by 4 percentage points in the median, but by 19 to 28 in copper, TiN and AuAl₂, and in an earlier test by 38 in VN."}, "notes": ["The spectrum is that of independent particles, without local fields or spin–orbit coupling. The free electrons' damping isn't calculated, but taken as 0.1 eV. The transitions between bands are smeared by 0.1 eV, and their lifetimes, which would smooth peaks and dips, are left out.", "A reflectance is a flat surface's at normal incidence, and the colour is that of its mirror reflection in daylight. They and ε are means over polarisations. The film is free-standing and has that mean ε, and the sunlight is AM1.5G. The sphere is far smaller than the wavelength, and a value for a range is a mean over photon energy.", "r²SCAN puts the filled d bands of Au too high, so any transitions from them begin too low, in a true metal by some tenths of an eV.", "The lowest plasmon is taken as the first energy at which ε₁ rises through zero with an ε₂ under 2, or under 5 if that zero is sharp."], "values": {"unscreened_plasma_energy_of_free_electrons_eV": 4.99, "least_unscreened_plasma_energy_over_polarisations_eV": 3.85, "polarisation_of_plasmon_and_onset": "in the direction in which the crystal conducts best", "lowest_plasmon_eV": null, "interband_onset_eV": null, "reflectance_percent": {"450 nm": 49, "550 nm": 56, "633 nm": 62, "650 nm": 63}, "permittivity_at_633_nm": {"ε1": -7.6, "ε2": 14}, "interband_ε2": {"0.5 eV": 48, "0.75 eV": 42, "1 eV": 37, "1.25 eV": 31, "1.5 eV": 21, "2 eV": 14, "3 eV": 11, "5 eV": 5.4}, "plasmonic_quality_−ε1/ε2_at_633_nm": 0.53, "colour_CIELAB": {"L*": 80, "a*": 2, "b*": 7, "C*": 7}, "sunlight_absorbed_by_an_opaque_piece_percent": 36, "daylight_through_a_10_nm_film_percent": 32, "width_of_hyperbolic_range_eV": 0.0, "absorption_of_a_small_sphere_in_water_um2_per_um3": {"400 to 700 nm": 22, "700 to 1350 nm": 4.7}, "mean_interband_ε2_from_800_to_2500_nm": 35}, "structure": {"cell": {"a": 5.692, "b": 13.256, "c": 7.13, "beta": 111.84}, "sites": [["Sr", "2a", 0, 0, 0], ["Pt", "2c", 0, 0, 0.5], ["Au", "2d", 0, 0.5, 0.5], ["Au", "4e", 0.25, 0.25, 0], ["Au", "8j", 0.1095, 0.3917, 0.2179], ["Au", "8j", 0.1542, 0.1729, 0.3504]], "relaxed_in": "r²SCAN", "starting_structure": "a calculated one from the Alexandria database"}, "ground_state": {"method": "r²SCAN", "program": "dft", "energy_above_hull_meV_per_atom": 12, "magnetic_order": "none"}, "notes_on_the_results": {"notes": ["The free electrons' plasma energy is 4.99 eV (5.5 along b, 5.4 nearly perpendicular to the ab plane and 3.9 at 10° from a). The plasmon is given for light polarised in the direction in which the crystal conducts best. That polarisation's ε₁ first rises through zero at 6.25 eV, but with an ε₂ of 3.5 that is too damped to count as a plasmon. With such a loss a zero counts only if its width is under a fifth of its energy, and this one's width is 4.09 eV. That polarisation has no plasmon up to 24 eV.", "For light polarised in the direction in which the crystal conducts best, the ε₂ of the transitions between bands is already over 1 at 0.3 eV, the lowest energy that is looked at, so no onset is given.", "At 633 nm, depending on the polarisation, the reflectance runs from 59 to 65%, a contrast of 6 points.", "The absorption of a small sphere of it in water has no strong, clear peak between 0.5 and 5 eV, but rises to 84 μm² per μm³ by 5 eV. The sphere's plasmon needs ε₁ near −3.5 and a small ε₂.", "From 6.25 eV to 6.71 eV, ε₁ is negative for one polarisation and positive for another, and that is the widest of several such stretches. But to count as hyperbolic it has to be larger in size than ε₂ in both, and no such range is 0.05 eV wide. Within that stretch it comes nearest at 6.51 eV, where ε is −0.24 + 3.1i at 12° from a and 0.27 + 3.5i along b."]}, "run_times": {"this_property": ["r²SCAN single point with independent-particle optics (13 atoms, 240 k-points, 203 bands, k·p interpolation between the k-points): 1.7 min on 16 vCPUs (AMD EPYC)."]}}